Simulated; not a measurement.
{"formula": "Rb2Sr(TeO3)2", "space_group": "R-3m", "property": "spin–orbit splittings at the band edges", "method": {"name": "r²SCAN with spin–orbit coupling", "program": "dft", "known_error": "In our tests on 11 semiconductors with no atom heavier than tellurium, r²SCAN's split-off energies were typically 5% under the measured ones (in Carrier and Wei, arXiv:cond-mat/0403409), while its gaps are usually too narrow, and its spin splittings have had only one test against measurement (Sakano et al., arXiv:1205.3005)."}, "notes": ["The bands, and so the gap, were made self-consistent with spin–orbit coupling, with no atom moved.", "The crystal has an inversion, which with time reversal keeps every level twofold, so no band's spins are split.", "Coordinates of k are in the reciprocal axes of the conventional cell.", "The remaining notes are on the crystal's structure and ground state.", "The gap in r²SCAN is typically 20 to 30% too narrow, by our tests."], "structure": {"cell": {"a": 6.225, "c": 20.302}, "sites": [["Rb", "6c", 0, 0, 0.1906], ["Sr", "3a", 0, 0, 0], ["Te", "6c", 0, 0, 0.3757], ["O", "18h", 0.1563, 0.8437, 0.5856]], "relaxed_in": "r²SCAN", "starting_structure": "a calculated one, made by putting other elements into a structure from the Materials Project or the Crystallography Open Database and relaxing it with the learned potential PET-OMat"}, "values": {"r²SCAN_gap_without_the_coupling_eV": 3.99, "r²SCAN_gap_with_the_coupling_eV": 3.99, "valence_top_at": "zone-boundary point k = (0, 0.5, 1)", "conduction_bottom_at": "near k = (0.3, 0.3, 0)", "valence_spin_splitting_meV": 0, "valence_spin_splitting_coefficient_α_eV_Å": 0, "conduction_spin_splitting_meV": 0, "conduction_spin_splitting_coefficient_α_eV_Å": 0}, "ground_state": {"method": "r²SCAN", "program": "dft", "energy_above_hull_meV_per_atom": 22, "magnetic_order": "none"}, "notes_on_the_results": {"notes": ["Without the coupling, neither edge is a threefold level that lies clear of the other bands, so no split-off energy is given."]}, "run_times": {"this_property": ["r²SCAN+SOC single point with band energies (11 atoms, 50 k-points, with a search for the band edges over many further k-points): 5 s on 16 vCPUs (AMD EPYC)."]}}